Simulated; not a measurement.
{"material": "Al0.67Sc0.33N with Zn on 6.25% of the cation sites and compensating vacancies on 2.08% of the N sites, stress-free", "series": ["Wurtzites with 3 Zn on cation sites and 1 anion vacancy, in a cell of 48 formula units, stress-free: the host changes", "Al0.67Sc0.33N with 3 X on cation sites and 1 anion vacancy, in a cell of 48 formula units, stress-free: the element X changes", "Al0.67Sc0.33N with 3n Zn on cation sites and n anion vacancies, in a cell of 48 formula units, stress-free: the number n changes"], "method": "Plane-wave PAW DFT in our DFT code, with static nuclei, in a neutral periodic cell of 48 formula units, Al29Sc16Zn3N47. Structures were searched with the learned potential PET-MAD, which also proposed the steps, and relaxed on r²SCAN+rVV10's forces at the k-point (¼, ¼, ¼). Values in r²SCAN, PBEsol and LDA are each relaxed again in that functional, on its own lattice, and HSE06's are single points on the r²SCAN+rVV10 structures. Energies, gaps and charges are taken on four k-points that include Γ, after a search for lower electronic states, which also tries spin in the main method, and in the others if the gap is narrow. A gap is between the last filled and the first empty level there, a defect's included. The smooth cutoff is centred at 570 eV, or 510 eV in HSE06. The cell's size and c/a are free, and it keeps its hexagonal or cubic shape. The cations are in one fixed quasi-random arrangement. Coordinations are Hoppe's effective ones, with their weighted bond lengths. PET-MAD tried each compensating vacancy or guest anion on each site in turn, separately in each stress-free phase. The layered structure is the wurtzite's own cell, relaxed with each column's mean buckling held at zero, so it needn't be a minimum. Rock salt and zinc blende have a quasi-random arrangement of their own. Two cells' levels are lined up by the mean electrostatic potential at their N atoms. There is no vibrational, surface or interface energy.", "known_errors": ["The checks against measurements give mean differences, for r²SCAN+rVV10 unless another method is named. Our marks were set beforehand. A value's is in brackets, and changes between compositions or stresses have to be within 50% of their size, with 80% going the right way.", "The lattice constant a, against AlScN and GaScN films: 0.8% off on 13 values (mark 1%); the changes are 31% off; 9 of 9 go the right way. This met our marks.", "The ratio c/a, against AlScN, AlBN, GaScN and ZnMgO films: 0.9% off on 20 values (mark 1.5%); the changes are 33% off; 12 of 12 go the right way. This met our marks.", "The HSE06 gap, against AlScN, AlBN, AlYN and ZnMgO films: 12% off on 13 values (mark 10%); the changes are 39% off; 7 of 8 go the right way. This missed our marks.", "The dopant's share past which rock salt is lower than wurtzite, against where it first appears in films: 33% off on 4 values (mark 25%). This missed our marks. It's 49% against 35 to 40% in AlScN, 37% against 58% in ZnMgO, and 19% against 30% in AlCrN.", "Other dopants weren't checked, nor the effects of vacancies or strain.", "VASP's r²SCAN+rVV10 differs by 1% on 7 energies (of 339 meV per formula unit on average).", "In undoped crystals, on 33 energies (of 350 meV per formula unit on average), the differences from the RPA are 3% for r²SCAN+rVV10, 5% for r²SCAN, 9% for PBEsol, 6% for LDA and 4% for HSE06.", "A doped cell's stress-free phases are searched twice, the second time harder. So a lower form may remain.", "Another quasi-random arrangement of the dopants changed 36 energies between phases by 5% on average, and 27 meV per formula unit at most."], "energy_over_the_wurtzite_phase_meV_per_formula_unit": {"layered hexagonal (held flat)": {"r²SCAN+rVV10": 77.6, "r²SCAN": 88.4, "PBEsol": 44.4, "LDA": 35.0, "HSE06": 78.2, "methods_agree_on_the_sign": "yes"}, "rock salt": {"r²SCAN+rVV10": 98.3, "r²SCAN": 143.6, "PBEsol": 31.9, "LDA": 8.8, "HSE06": 111.5, "methods_agree_on_the_sign": "yes"}, "zinc blende": {"r²SCAN+rVV10": 112.7, "r²SCAN": 111.8, "PBEsol": 106.2, "LDA": 109.9, "HSE06": 119.5, "methods_agree_on_the_sign": "yes"}}, "lowest_of_these": {"r²SCAN+rVV10": "wurtzite", "r²SCAN": "wurtzite", "PBEsol": "wurtzite", "LDA": "wurtzite", "HSE06": "wurtzite"}, "changes": {"from": "AlN with Sc on 33.3% of the cation sites, stress-free", "the layered hexagonal (held flat) phase's energy over the wurtzite phase's, in meV per formula unit": {"r²SCAN+rVV10": 2.0, "r²SCAN": 2.1, "PBEsol": 3.7, "LDA": 4.0, "HSE06": 4.1, "methods_agree_on_the_sign": "too close to tell"}, "the rock salt phase's energy over the wurtzite phase's, in meV per formula unit": {"r²SCAN+rVV10": -3.6, "r²SCAN": -3.8, "PBEsol": 5.5, "LDA": 5.5, "HSE06": 2.5, "methods_agree_on_the_sign": "no"}, "the zinc blende phase's energy over the wurtzite phase's, in meV per formula unit": {"r²SCAN+rVV10": 9.1, "r²SCAN": 9.7, "PBEsol": 7.3, "LDA": 6.7, "HSE06": 12.6, "methods_agree_on_the_sign": "yes"}, "the wurtzite phase's gap, in eV": {"r²SCAN+rVV10": -1.87, "r²SCAN": -1.86, "PBEsol": -1.61, "LDA": -1.55, "HSE06": -2.09, "methods_agree_on_the_sign": "yes"}, "the wurtzite phase's last filled and first empty levels, in eV": {"HSE06": [0.36, -1.73]}}, "phases": {"wurtzite": {"search": "PET-MAD relaxed 91 starts, of which 88 kept this phase, and r²SCAN+rVV10 refined 4.", "r²SCAN+rVV10": {"a_A": 3.275, "c_A": 5.006, "c_over_a": 1.528, "mean_u": 0.397, "least_and_most_buckling_of_a_column_A": [0.14, 0.67], "volume_per_cation_site_A3": 23.26, "by_element": {"Al": {"coordination": 3.9, "bond_A": 1.903, "bader_charge_e": 2.49}, "Sc": {"coordination": 3.9, "bond_A": 2.074, "bader_charge_e": 1.88}, "Zn": {"coordination": 3.4, "bond_A": 1.998, "bader_charge_e": 1.0}, "N": {"coordination": 3.8, "bond_A": 1.948, "bader_charge_e": -2.24}}}, "r²SCAN": {"a_A": 3.278, "c_A": 5.025}, "PBEsol": {"a_A": 3.281, "c_A": 4.988}, "LDA": {"a_A": 3.257, "c_A": 4.932}, "gap_eV": {"r²SCAN+rVV10": 1.83, "r²SCAN": 1.89, "PBEsol": 1.58, "LDA": 1.59, "HSE06": 2.49}, "lowest_sites_found": [{"what": "anion vacancy", "bonded_sites": ["Al", "Sc", "Zn", "Zn"], "nearest_dopant_A": 1.9}]}, "layered hexagonal (held flat)": {"r²SCAN+rVV10": {"a_A": 3.446, "c_A": 4.285, "c_over_a": 1.243, "mean_u": 0.5, "least_and_most_buckling_of_a_column_A": [0.0, 0.0], "volume_per_cation_site_A3": 22.04, "by_element": {"Al": {"coordination": 4.5, "bond_A": 1.975, "bader_charge_e": 2.51}, "Sc": {"coordination": 4.7, "bond_A": 2.104, "bader_charge_e": 1.87}, "Zn": {"coordination": 4.0, "bond_A": 2.06, "bader_charge_e": 1.02}, "N": {"coordination": 4.6, "bond_A": 2.016, "bader_charge_e": -2.25}}}, "r²SCAN": {"a_A": 3.452, "c_A": 4.292}, "PBEsol": {"a_A": 3.45, "c_A": 4.274}, "LDA": {"a_A": 3.423, "c_A": 4.233}, "gap_eV": {"r²SCAN+rVV10": 0.73, "r²SCAN": 0.79, "PBEsol": 0.52, "LDA": 0.52, "HSE06": 1.3}, "last_filled_and_first_empty_levels'_shifts_from_the_wurtzite_phase_eV": {"HSE06": [0.92, -0.27]}}, "rock salt": {"search": "PET-MAD relaxed 91 starts, of which 91 kept this phase, and r²SCAN+rVV10 refined 8.", "r²SCAN+rVV10": {"a_A": 4.232, "volume_per_cation_site_A3": 18.94, "by_element": {"Al": {"coordination": 5.7, "bond_A": 2.063, "bader_charge_e": 2.52}, "Sc": {"coordination": 5.8, "bond_A": 2.165, "bader_charge_e": 1.89}, "Zn": {"coordination": 5.1, "bond_A": 2.128, "bader_charge_e": 1.09}, "N": {"coordination": 5.7, "bond_A": 2.096, "bader_charge_e": -2.27}}}, "r²SCAN": {"a_A": 4.238}, "PBEsol": {"a_A": 4.229}, "LDA": {"a_A": 4.193}, "gap_eV": {"r²SCAN+rVV10": 1.17, "r²SCAN": 1.24, "PBEsol": 0.83, "LDA": 0.85, "HSE06": 1.83}, "last_filled_and_first_empty_levels'_shifts_from_the_wurtzite_phase_eV": {"HSE06": [0.9, 0.24]}, "lowest_sites_found": [{"what": "anion vacancy", "bonded_sites": ["Al", "Al", "Al", "Sc", "Zn", "Zn"], "nearest_dopant_A": 2.1}]}, "zinc blende": {"search": "PET-MAD relaxed 91 starts, of which 91 kept this phase, and r²SCAN+rVV10 refined 2.", "r²SCAN+rVV10": {"a_A": 4.541, "volume_per_cation_site_A3": 23.42, "by_element": {"Al": {"coordination": 4.0, "bond_A": 1.91, "bader_charge_e": 2.48}, "Sc": {"coordination": 3.9, "bond_A": 2.066, "bader_charge_e": 1.85}, "Zn": {"coordination": 3.3, "bond_A": 1.979, "bader_charge_e": 0.92}, "N": {"coordination": 3.8, "bond_A": 1.951, "bader_charge_e": -2.22}}}, "r²SCAN": {"a_A": 4.549}, "PBEsol": {"a_A": 4.542}, "LDA": {"a_A": 4.504}, "gap_eV": {"r²SCAN+rVV10": 0.86, "r²SCAN": 0.91, "PBEsol": 0.72, "LDA": 0.7, "HSE06": 1.5}, "last_filled_and_first_empty_levels'_shifts_from_the_wurtzite_phase_eV": {"HSE06": [-0.02, -1.01]}, "lowest_sites_found": [{"what": "anion vacancy", "bonded_sites": ["Sc", "Sc", "Zn", "Zn"], "nearest_dopant_A": 2.0}]}}, "r²SCAN+rVV10_structure_of_the_wurtzite_phase": {"cell_A": [[9.826, 0.0, 0.0], [0.0, 11.347, 0.0], [0.0, 0.0, 10.012]], "fractional_positions": {"Al": "0.0042 0.0040 0.0026; 0.1688 0.2461 0.0033; 0.0034 0.1598 0.2562; 0.9948 0.0060 0.5056; 0.1540 0.2548 0.5028; 0.9978 0.1676 0.7517; 0.1661 0.4128 0.7533; 0.1597 0.9245 0.2572; 0.9941 0.4974 0.5148; 0.9983 0.6715 0.7413; 0.1620 0.9200 0.7492; 0.3333 0.1705 0.2638; 0.5045 0.4077 0.2618; 0.5111 0.2490 0.5026; 0.3351 0.4960 0.0075; 0.5001 0.7526 0.9991; 0.5099 0.9209 0.2593; 0.5133 0.7524 0.5055; 0.5028 0.9144 0.7456; 0.8392 0.2076 0.0162; 0.6665 0.1605 0.2613; 0.6740 0.9979 0.5068; 0.8335 0.2438 0.5066; 0.6754 0.1625 0.7483; 0.8371 0.9228 0.2587; 0.6722 0.5063 0.5060; 0.8314 0.7520 0.5076; 0.6726 0.6751 0.7519; 0.8404 0.9227 0.7478", "Sc": "0.1549 0.4137 0.2352; 0.9914 0.4953 0.9653; 0.1636 0.7527 0.0030; 0.1579 0.7527 0.4868; 0.3314 0.0005 0.0065; 0.5028 0.2535 0.0031; 0.3360 0.9998 0.4851; 0.3309 0.1664 0.7353; 0.5076 0.4185 0.7417; 0.3418 0.6718 0.2428; 0.3305 0.4938 0.4872; 0.3350 0.6684 0.7441; 0.6663 0.9953 0.9940; 0.8299 0.4108 0.2580; 0.8385 0.7577 0.9935; 0.6735 0.6713 0.2468", "Zn": "0.9927 0.6669 0.2549; 0.8292 0.4107 0.7099; 0.6305 0.5210 0.0120", "N": "0.9993 0.0032 0.1937; 0.1663 0.2325 0.1937; 0.9957 0.1671 0.4447; 0.1419 0.4127 0.4436; 0.0019 0.0063 0.6943; 0.1479 0.2562 0.6921; 0.0045 0.1704 0.9446; 0.1769 0.4091 0.9509; 0.9823 0.5000 0.1691; 0.1652 0.7638 0.2131; 0.9814 0.6554 0.4633; 0.1484 0.9301 0.4427; 0.0064 0.5020 0.7121; 0.1562 0.7592 0.7007; 0.0021 0.6647 0.9289; 0.1561 0.9266 0.9399; 0.3373 0.0036 0.2261; 0.5027 0.2440 0.2145; 0.3310 0.1869 0.4575; 0.5196 0.4109 0.4538; 0.3334 0.9863 0.6960; 0.5185 0.2402 0.6918; 0.3262 0.1713 0.9439; 0.4893 0.4213 0.9447; 0.3447 0.4874 0.2040; 0.5066 0.7699 0.1864; 0.3498 0.6746 0.4551; 0.5215 0.9118 0.4470; 0.3201 0.4919 0.6922; 0.5157 0.7562 0.6928; 0.3424 0.6592 0.9637; 0.4948 0.9069 0.9338; 0.6702 0.0030 0.2043; 0.8347 0.2323 0.1956; 0.6716 0.1619 0.4499; 0.8320 0.4118 0.4701; 0.6703 0.9987 0.6999; 0.8355 0.2365 0.6944; 0.6805 0.1719 0.9379; 0.6562 0.4905 0.2017; 0.8376 0.7696 0.1968; 0.6718 0.6686 0.4542; 0.8368 0.9189 0.4517; 0.6740 0.5189 0.6937; 0.8355 0.7584 0.7011; 0.6593 0.6767 0.9414; 0.8492 0.9325 0.9355"}}, "run_times": ["one phase's search with PET-MAD, and its r²SCAN+rVV10 relaxations in our DFT code, 6 runs (95 atoms): 280 to 817 s each on 8 vCPUs (AMD EPYC, Intel Xeon).", "one route's r²SCAN+rVV10 relaxations and elastic bands in our DFT code, with starts and steps from PET-MAD (95 atoms): 1,449 s on 8 vCPUs (Intel Xeon).", "r²SCAN+rVV10 single points in our DFT code, with a search for lower electronic states and Bader charges (95 atoms): 1,020 s on 8 vCPUs (Intel Xeon).", "the phases, bands and saddle relaxed again in r²SCAN, in our DFT code, with steps from PET-MAD (95 atoms): 1,181 s on 8 vCPUs (Intel Xeon).", "r²SCAN single points in our DFT code, with a search for lower electronic states (95 atoms): 695 s on 8 vCPUs (Intel Xeon).", "the phases, bands and saddle relaxed again in PBEsol, in our DFT code, with steps from PET-MAD (95 atoms): 641 s on 8 vCPUs (AMD EPYC).", "PBEsol single points in our DFT code, with a search for lower electronic states (95 atoms): 156 s on 8 vCPUs (AMD EPYC).", "the phases, bands and saddle relaxed again in LDA, in our DFT code, with steps from PET-MAD (95 atoms): 445 s on 8 vCPUs (Intel Xeon).", "LDA single points in our DFT code, with a search for lower electronic states (95 atoms): 351 s on 8 vCPUs (Intel Xeon).", "HSE06 single points in our DFT code, with a search for lower electronic states (95 atoms): 3,380 s on 16 vCPUs (Intel Xeon)."]}